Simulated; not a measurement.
{"subject": "Diffusion of one Au adatom on bare InAs(110)", "series": ["Adatoms on bare InAs(110), in which the adatom changes", "Au adatoms on bare faces of compounds and semiconductors, in which the substrate changes"], "substrate": "The cell has In₃₀As₃₀ and one adatom, in 12.90 × 12.16 Å at 90°, and is 24.6 Å high. The slab was cut from the bulk crystal, with 5 atomic layers and a bare, relaxed back. The lowest 2 are held. Its lattice constants are r²SCAN+rVV10's. The clean slab was relaxed in each semilocal method, also from one random shake, which found nothing lower by over 0.02 eV.", "method": {"r²SCAN+rVV10": "Plane-wave PAW in the DFT code, with a cutoff of 450 eV (the middle of a smooth one), 2 × 2 k-points shifted off Γ, Gaussian smearing of 0.01 eV extrapolated to zero, and a dipole correction. Spin is collinear, with a free moment. Each site and saddle is converged to 0.03 eV/Å on DFT's own forces, and each saddle's DFT curvature along its path is negative or nearly zero, unless a doubt says otherwise. Forces had an SCF tolerance of 1e-6 eV an atom, which is looser than the default. Each energy had the default, and the program's search for lower electronic states.", "rev-vdW-DF2": "Converged in the same way in the same cell, with a cutoff of 420 eV. Its points began at r²SCAN+rVV10's, and it had no search of its own for other sites or paths.", "PBEsol": "Converged in the same way in the same cell, with a cutoff of 420 eV. r²SCAN+rVV10's points didn't give its barriers, so it had a search of its own, from those paths.", "HSE06+D3(BJ)": "Single points on r²SCAN+rVV10's structures, at 420 eV, with the search for lower electronic states. D3 has its published weights, under which its coefficients can jump along a path, so the barriers are HSE06's without it. Only each route's highest saddle was repeated.", "search": "The learned potential PET-MAD-S v1.6.0 and then PET-OMAD-S v1.0.0, corrected to this case's 192 r²SCAN+rVV10 points, proposed the structures. From 16 unlike places it found 7 sites and traced 17 paths between sites. Exchange with the surface's atoms isn't covered. Every energy here is DFT's, but which sites a saddle joins, and the stability of each point in other directions, rest on that corrected potential. Its last rounds also let routes stop at minima beneath the surface that lie above the lowest site, and those then count among its sites.", "left_out": "The energies have no zero-point or thermal part, and no spin–orbit coupling. The cell is neutral, and the surface has no defects but those named."}, "known_errors": ["Against 87 measured barriers on flat faces, mostly of metals, r²SCAN+rVV10's median error is 26% (0.08 eV), more often too high than too low, which misses our mark of 20%. Between cases that share an adatom or a substrate and differ by over 0.1 eV, it has the right order in 169 of 186 pairs, with a mean error of 47% of the mean difference. The measurements have errors too, and those of different laboratories sometimes differ severalfold. Only 9 of them aren't on metals (Ge(001), Si(001), TiO2(110), graphene), and there the median error is 31% (0.09 eV), or 26% in PBEsol.", "Against 26 measured adsorption energies of metal atoms, nearly all on metals, r²SCAN+rVV10's median error is 26% (0.53 eV; always guessing the measured median gives 15%), and it binds too strongly in 21. That misses our mark of 10%.", "A harder search from other starts, begun on another potential, was made for 19 random cases of this sort (4 slower ones, on the less symmetric faces above all, had not ended, and may do worse). It changed 1 of 18 barriers by over 0.03 eV (+0.12 eV), and 3 more had a value in only one of the searches. Rearranged structures are only met by chance, and it met one over 0.1 eV below the usual search's lowest in 4 of those cases. In one its lowest site was 0.1 eV (3%) lower.", "Thicker or wider slabs of this sort weren't tried with an adatom."], "meanings": "An adsorption energy is from the clean slab and the free atom, and is negative where the atom binds. A barrier for hopping is the highest saddle on the lowest route that was found from the adatom's lowest site to a copy of it, less that site's energy. A structure counts as rearranged, and not as a site, if an atom of the slab has left its place, or if the adatom lies over 2 Å below where it would touch the slab from above (by covalent radii).", "doubts": ["Some of these results are doubtful; see the notes after them."], "energies_eV": {"barrier for hopping, in the easiest direction": {"r²SCAN+rVV10": 0.126, "rev-vdW-DF2": 0.058, "PBEsol": 0.047, "HSE06": 0.138}, "barrier for hopping, in any other direction": {"r²SCAN+rVV10": 0.871, "rev-vdW-DF2": 0.748, "PBEsol": 0.5}, "adsorption energy": {"r²SCAN+rVV10": -2.488, "rev-vdW-DF2": -2.271, "PBEsol": -2.535, "HSE06+D3(BJ)": -2.265}, "adsorption energy in the rearranged structure": {"r²SCAN+rVV10": -2.588}}, "not_found": ["The barrier for hopping in any other direction isn't given in HSE06, as it repeated only the route beneath the surface, though one on top is lower in it."], "agreement_between_methods": ["The barrier for hopping spans 0.091 eV among these 4 methods, or 99% of their mean size.", "The adsorption energy spans 0.270 eV among these 4 methods, or 11% of their mean size.", "They agree on the sign of each energy that more than one of them gives."], "rates_per_second": {"about": "At 25, 100, 250 and 400 °C, for crossing one copy of that saddle from the site that its barrier counts from, by transition-state theory with no tunnelling or recrossing. Every method takes r²SCAN+rVV10's prefactors, which treat the adatom alone, on a held slab, as a quantum harmonic oscillator. The prefactors haven't been checked against measurements, and an error of 0.1 eV in a barrier changes a rate 49-fold at 25 °C and 5.6-fold at 400 °C.", "hopping, in the easiest direction": {"prefactor": "1.2e12, 1.2e12, 1.2e12, 1.2e12 (from vibrations of 0.8, 1.4 and 3.0 THz at the site, and 1.3 and 2.3 THz across the saddle)", "note": "The barrier is under 3 kT from 25 °C in rev-vdW-DF2 and PBEsol, and from 250 °C in r²SCAN+rVV10, and from 400 °C in HSE06. The motion is then no longer by separate hops, and the rate is only a scale.", "r²SCAN+rVV10": "8.7e9, 2.3e10, 7.2e10, 1.3e11", "rev-vdW-DF2": "1.2e11, 1.9e11, 3.2e11, 4.3e11", "PBEsol": "1.9e11, 2.7e11, 4.1e11, 5.2e11", "HSE06": "5.5e9, 1.6e10, 5.5e10, 1.1e11", "fastest_over_slowest": "35, 17, 7.5, 4.8"}, "hopping, in any other direction": {"prefactor": "1.2e12, 1.2e12, 1.2e12, 1.2e12 (assumed to be that for hopping in the easiest direction, so these rates may be tenfold off or more)", "r²SCAN+rVV10": "2.2e-3, 2.0e0, 4.8e3, 3.5e5", "rev-vdW-DF2": "2.7e-1, 9.3e1, 7.3e4, 2.9e6", "PBEsol": "4.2e3, 2.1e5, 1.8e7, 2.1e8", "fastest_over_slowest": "1.9e6, 1.0e5, 3.8e3, 6.0e2"}}, "routes_in_r²SCAN+rVV10": {"barrier for hopping, in the easiest direction": "The route runs along the [1-10] chains. On the corrected potential the route has 2 moves, of 1.6 and 2.8 Å, and advances by (4.3, 0.0) Å.", "barrier for hopping, in any other direction": "The route runs across the [1-10] chains. On the corrected potential the route has 4 moves, of 2.1, 0.9, 1.2 and 4.2 Å, and advances by (0.0, 6.1) Å. It stops at a minimum beneath the surface. "}, "sites_and_saddles_in_r²SCAN+rVV10": {"lowest site": {"nearest_neighbours_A": "1 As at 2.50, 1 In at 2.73, 1 In at 3.08", "height_over_the_clean_slab's_outermost_atom_A": 0.43, "most_displaced_atom_of_the_slab": "In, by 0.47 Å", "adatom's_Bader_charge_e": -0.35, "adatom's_Hirshfeld_moment_muB": 0.24, "cell's_moment_muB": 1.0, "highest_filled_and_lowest_empty_level_at_the_sampled_k_points_from_the_vacuum_eV": {"r²SCAN+rVV10": [-5.07, -4.63], "HSE06+D3(BJ)": [-5.11, -4.4]}, "atoms_around_the_adatom_A": "Au 0.00 0.00 0.00; As 0.74 -2.33 -0.53; In -1.26 2.27 -0.82; In 0.74 -0.90 -2.85; As -1.39 0.64 -2.93; As 0.83 3.87 -0.38; In -1.49 -3.53 -1.17; In 2.95 2.56 -1.10; As 2.92 0.60 -2.84; As -3.54 -2.15 -0.44"}, "saddle of the hop in the easiest direction": {"energy_over_the_lowest_site_eV": 0.126, "nearest_neighbours_A": "1 As at 2.69, 1 In at 2.73, 1 As at 2.83", "height_over_the_clean_slab's_outermost_atom_A": 0.44, "most_displaced_atom_of_the_slab": "In, by 0.47 Å", "adatom's_Bader_charge_e": -0.29, "adatom's_Hirshfeld_moment_muB": 0.26, "cell's_moment_muB": 1.0, "highest_filled_and_lowest_empty_level_at_the_sampled_k_points_from_the_vacuum_eV": {"r²SCAN+rVV10": [-4.99, -4.66], "HSE06+D3(BJ)": [-5.02, -4.44]}, "adatom's_rough_share_of_the_motion_along_the_path": 0.85, "atoms_around_the_adatom_A": "Au 0.00 0.00 0.00; As 1.93 -1.81 -0.49; In -0.11 2.60 -0.83; As -2.15 -1.77 -0.47; As -0.12 1.00 -2.97; In -0.13 -3.23 -1.22; In 2.00 -0.55 -2.86; In -2.23 -0.55 -2.85"}, "saddle of the hop in another direction": {"energy_over_the_lowest_site_eV": 0.871, "place": "beneath the surface", "nearest_neighbours_A": "1 As at 2.48, 1 In at 2.58, 1 As at 2.84, 1 In at 2.88, 1 In at 2.89", "height_over_the_clean_slab's_outermost_atom_A": -1.61, "most_displaced_atom_of_the_slab": "As, by 1.30 Å, with its neighbours 1 Au at 2.48, 2 In at 2.65 Å", "adatom's_Bader_charge_e": -0.48, "adatom's_Hirshfeld_moment_muB": 0.11, "cell's_moment_muB": 1.0, "highest_filled_and_lowest_empty_level_at_the_sampled_k_points_from_the_vacuum_eV": {"r²SCAN+rVV10": [-3.92, -3.8], "HSE06+D3(BJ)": [-3.89, -3.64]}, "adatom's_rough_share_of_the_motion_along_the_path": 0.37, "atoms_around_the_adatom_A": "Au 0.00 0.00 0.00; As 0.00 -0.55 2.42; In -0.02 2.40 -0.96; As -0.01 0.30 -2.83; In -2.25 -1.30 1.24; In 2.24 -1.32 1.25; As 2.18 -2.88 -0.84; As -2.20 -2.88 -0.84; In 2.15 -1.26 -2.93; In -2.17 -1.26 -2.93"}, "rearranged structure": {"energy_over_the_lowest_site_eV": -0.1, "place": "beneath the surface", "nearest_neighbours_A": "1 As at 2.46, 1 As at 2.49, 1 As at 2.70, 1 In at 2.84", "height_over_the_clean_slab's_outermost_atom_A": -0.77, "most_displaced_atom_of_the_slab": "In, by 2.95 Å, with its neighbours 1 Au at 2.84, 1 As at 3.12 Å", "adatom's_Bader_charge_e": -0.37, "adatom's_Hirshfeld_moment_muB": 0.14, "cell's_moment_muB": 1.0, "highest_filled_and_lowest_empty_level_at_the_sampled_k_points_from_the_vacuum_eV": {"r²SCAN+rVV10": [-4.86, -4.19]}, "atoms_around_the_adatom_A": "Au 0.00 0.00 0.00; As 1.70 1.53 0.91; As -0.59 -1.74 -1.67; As -2.37 1.15 0.59; In -0.38 -2.33 1.57; In 1.66 2.69 -1.46; In 3.82 0.25 0.11; In -0.51 -0.21 -3.80; In 1.59 -3.25 -1.65; In -2.62 2.69 -1.53"}}, "in_the_other_searches": {"PBEsol": {"lowest site": {"nearest_neighbours_A": "1 As at 2.60, 1 As at 2.72, 1 In at 2.87, 1 In at 2.88, 1 In at 3.11", "size_of_the_adatom's_moment_muB": 0.11}, "saddle of the easiest hop": {"nearest_neighbours_A": "1 As at 2.58, 1 In at 2.72, 1 As at 2.87, 1 As at 3.05, 1 In at 3.13", "size_of_the_adatom's_moment_muB": 0.22}}}, "clean_surface": {"band_edges_on_a_Γ_centred_2x2_mesh_from_the_vacuum_eV": {"r²SCAN+rVV10": [-5.1, -4.14], "HSE06+D3(BJ)": [-5.23, -3.97]}, "the_same_at_the_k_points_of_the_adatom's_runs,_which_can_miss_the_edges": {"r²SCAN+rVV10": [-5.4, -3.71], "HSE06+D3(BJ)": [-5.54, -3.54]}}, "free_atom": {"moment_muB": {"r²SCAN+rVV10": 1.0, "rev-vdW-DF2": 1.0, "PBEsol": 1.0, "HSE06+D3(BJ)": 1.0}}, "notes_on_the_results": {"doubts": ["The search met a structure in which the atom has gone beneath the surface, or displaced or reacted with its atoms, and which is 0.10 eV lower in r²SCAN+rVV10 and 0.22 eV lower in PBEsol. So any barriers are those of a metastable adatom, and the barrier to that structure, which wasn't calculated, may be lower.", "The separate search in PBEsol gave a lower barrier for hopping in any other direction. Its saddle isn't quite r²SCAN+rVV10's, so the difference may be a missed path's, and not the functional's.", "The saddle of the hop in another direction lies beneath the surface.", "For the lowest site, the program warned in r²SCAN+rVV10 that it couldn't confirm the electronic state as the lowest.", "For the lowest site, the program warned in HSE06+D3(BJ) that it couldn't confirm the electronic state as the lowest."]}, "run_times": ["r²SCAN+rVV10 relaxation of a clean slab (60 atoms): 108 s on 16 vCPUs (AMD EPYC).", "search for sites and paths on the learned potential PET-MAD-S v1.6.0 (61 atoms): 249 s on 8 vCPUs (AMD EPYC).", "r²SCAN+rVV10 single points that steer the search in the DFT code, 36 runs (61 atoms): 47 to 464 s each on 16 vCPUs (AMD EPYC, AMD EPYC 9755, Intel Xeon).", "search for sites and paths on the learned potential PET-OMAD-S v1.0.0, corrected to the DFT points so far, 22 runs (61 atoms): 166 to 2,245 s each on 8 vCPUs (AMD EPYC, Intel Xeon).", "r²SCAN+rVV10 points that settle a minimum, and its search for lower states, in the DFT code, 7 runs (61 atoms): 523 to 1,085 s each on 16 vCPUs (AMD EPYC, Intel Xeon).", "r²SCAN+rVV10 points that settle a saddle, and its search for lower states, in the DFT code, 12 runs (61 atoms): 273 to 6,096 s each on 16 vCPUs (AMD EPYC, AMD EPYC 9755, Intel Xeon).", "search for sites and paths on the learned potential PET-OMAD-S v1.0.0, corrected to the DFT points so far, 5 runs (61 atoms): 413 to 900 s each on 16 vCPUs (AMD EPYC, Intel Xeon).", "r²SCAN+rVV10 single point of a clean slab, with the search for lower states, in the DFT code (60 atoms): 151 s on 16 vCPUs (AMD EPYC).", "r²SCAN+rVV10 states of a free atom in the DFT code (1 atoms): 21 s on 8 vCPUs (AMD EPYC).", "r²SCAN+rVV10 single point of a clean slab, for its band edges, in the DFT code (60 atoms): 16 s on one H200.", "r²SCAN+rVV10 single points for the adatom's vibrations in the DFT code, 2 runs (61 atoms): 442 to 455 s each on 16 vCPUs (Intel Xeon 6975P-C).", "rev-vdW-DF2 relaxation of a clean slab, 2 runs (60 atoms): 60 to 90 s each on 16 vCPUs (AMD EPYC).", "rev-vdW-DF2 single point of a clean slab, with the search for lower states, in the DFT code (60 atoms): 99 s on 16 vCPUs (AMD EPYC).", "rev-vdW-DF2 states of a free atom in the DFT code (1 atoms): 17 s on 8 vCPUs (AMD EPYC).", "rev-vdW-DF2 points that settle a minimum, and its search for lower states, in the DFT code (61 atoms): 276 s on 16 vCPUs (AMD EPYC).", "rev-vdW-DF2 points that settle a saddle, and its search for lower states, in the DFT code, 3 runs (61 atoms): 323 to 940 s each on 16 vCPUs (Intel Xeon, Intel Xeon 6975P-C).", "PBEsol relaxation of a clean slab, 2 runs (60 atoms): 11 to 75 s each on 16 vCPUs (AMD EPYC).", "PBEsol single point of a clean slab, with the search for lower states, in the DFT code (60 atoms): 97 s on 16 vCPUs (AMD EPYC).", "PBEsol states of a free atom in the DFT code (1 atoms): 10 s on 8 vCPUs (AMD EPYC).", "PBEsol points that settle a minimum, and its search for lower states, in the DFT code (61 atoms): 249 s on 16 vCPUs (Intel Xeon).", "PBEsol points that settle a saddle, and its search for lower states, in the DFT code, 3 runs (61 atoms): 335 to 1,014 s each on 16 vCPUs (AMD EPYC, Intel Xeon, Intel Xeon 6975P-C).", "PBEsol single points that steer the search in the DFT code, 12 runs (61 atoms): 93 to 182 s each on 16 vCPUs (Intel Xeon 6975P-C, Intel Xeon Platinum 8259CL).", "PBEsol single points that steer the search in the DFT code, 18 runs (61 atoms): 10 to 18 s each on one H100.", "PBEsol points that settle a minimum, and its search for lower states, in the DFT code, 5 runs (61 atoms): 25 to 48 s each on one H100.", "PBEsol points that settle a saddle, and its search for lower states, in the DFT code, 16 runs (61 atoms): 26 to 74 s each on one H100.", "HSE06+D3(BJ) single point of a clean slab, with the search for lower states, in the DFT code (60 atoms): 39 s on one H200.", "HSE06+D3(BJ) states of a free atom in the DFT code (1 atoms): 19 s on 8 vCPUs (AMD EPYC).", "HSE06+D3(BJ) single point of a clean slab, for its band edges, in the DFT code (60 atoms): 11 s on one H200.", "HSE06+D3(BJ) single points, with the search for lower states, in the DFT code (61 atoms): 173 s on one H100.", "r²SCAN+rVV10 points that settle a minimum, and its search for lower states, in the DFT code (61 atoms): 81 s on one H100.", "rev-vdW-DF2 points that settle a minimum, and its search for lower states, in the DFT code (61 atoms): 34 s on one H100."]}